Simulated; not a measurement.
{"formula": "LiMn(PO4)2", "space_group": "P-1", "property": "magnetic ground state among collinear orders", "method": {"name": "r²SCAN+U (U = 1.7 eV on Mn)", "program": "dft", "known_error": "On oxides and halides with a U in our tests, it told rightly whether a magnet has a net moment or is an antiferromagnet in 158 of 184, missed measured ordered moments by 0.3 μB on average, and gave an order to 10 of 11 that really have none. Its competing phases and elements may have used any of our builds. Put on one zero, their energies agreed within 0.13 meV per atom in nine of ten, but about one magnetic run in fifty ended in another state."}, "notes": ["The moments are spins alone, and a site's is that within a sphere whose radius is about 0.4 of its atom's shortest bond.", "A label such as O3 counts that element's sites, in the structure's order.", "In our tests on oxides, the gap in r²SCAN with a U missed measured ones by 0.5 eV on average, and was about as often too wide as too narrow."], "caution": "Some of these results are doubtful; see the notes after them.", "structure": {"cell": {"a": 4.656, "b": 4.719, "c": 6.213, "alpha": 90.24, "beta": 93.4, "gamma": 113.7}, "sites": [["Li", "1a", 0, 0, 0], ["Mn", "1b", 0, 0, 0.5], ["P", "2i", 0.3346, 0.6313, 0.2653], ["O", "2i", 0.2202, 0.2761, 0.2843], ["O", "2i", 0.2248, 0.7618, 0.4533], ["O", "2i", 0.2259, 0.7039, 0.0413], ["O", "2i", 0.3011, 0.223, 0.7271]], "relaxed_in": "r²SCAN+U (U = 1.7 eV on Mn)", "starting_structure": "a calculated one from the Alexandria database"}, "values": {"magnetic_order": "antiferromagnetic", "kind_of_order_is_decided_in_this_method": true, "net_moment_μB_per_formula_unit": 0.0, "site_moments_μB": {"Mn": [2.55, -2.55], "O3": [0.33, -0.33], "O4": [0.05, -0.05]}, "list_of_orders_from_another_structure_or_filling": [{"order": "spins opposed in all of the Mn–Mn pairs at 4.68 Å and all at 6.24 Å", "energy_meV_per_magnetic_atom": -4.4}, {"order": "parallel spins", "energy_meV_per_magnetic_atom": 0}, {"order": "the ground state's order (spins opposed in half of the Mn–Mn pairs at 4.68 Å and all at 6.24 Å)", "energy_meV_per_magnetic_atom": 4.8}, {"order": "spins opposed in half of the Mn–Mn pairs at 4.68 Å and none at 6.24 Å", "energy_meV_per_magnetic_atom": 5.5}]}, "ground_state": {"method": "r²SCAN+U", "program": "dft", "energy_above_hull_meV_per_atom": 94}, "notes_on_the_results": {"notes": ["By their coarse meshes of k-points, the list's energies can be several meV off.", "The runs in the list of orders had another structure, spin state or filling of the orbitals than the ground state, so their energies don't measure the coupling of its spins.", "The crystal's relaxation began in space group C2/m with 12 atoms in the primitive cell, and didn't keep that symmetry.", "Spins are parallel out to 4.66 Å, and opposed in all of the Mn–Mn pairs at 4.72 Å and in all at 5.13 Å. The spins form alternating (0 1 −1) layers, 3.6 Å apart.", "This is the lowest state found from 12 collinear starts. The list's distances and energies, per Mn, are from rougher runs with fewer k-points, on the structure to which parallel spins first relaxed. With the two compared states relaxed and with the full k-points, this state lies 21 meV per Mn below parallel spins. The order that is lowest in the list has no final run to set against this one, so the pattern of the opposed spins is in doubt. The list leaves out further states, from +11.4 up. In the list, the states at −4.4 and 0 are metals.", "This order ends lower than in the list, after a relaxation that strains the crystal by up to 3.3% and shifts atoms by up to 0.18 Å.", "Parallel spins gain 96 meV per Mn by a distortion that changes the crystal's symmetry, to which an opposed order led, and the comparison allows for that."]}}